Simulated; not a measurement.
{"formula": "Rb3TiF7", "space_group": "P4/mbm", "property": "Bader charges", "method": {"name": "r²SCAN, with Bader's analysis of the density", "program": "our DFT code", "known_error": "In our tests on over 100 crystals, our DFT code's and VASP's mean charges of an element differed by 0.01 e in the median, and by about 0.3 e at most, in perchlorates, where our DFT code's match a calculation with all the electrons."}, "notes": ["Sites are numbered by element in the order of the structure's list, and are given only where an element's atoms differ by 0.05 e or more.", "A Bader charge is not an oxidation state: in a salt it's usually smaller, and in an alloy it also counts how the atoms share the space.", "Our own script averages the atoms' charges, and gives any maximum of the density on a bond between two like atoms of a non-metal or metalloid to those atoms.", "The remaining notes are on the crystal's structure and ground state.", "The gap of a halide in r²SCAN is typically 25 to 35% too narrow, by our tests."], "values": {"mean_charges_e": {"Rb": 0.92, "Ti": 2.53, "F": -0.75}, "charges_of_unlike_sites_e": {"F1": -0.89, "F2": -0.73, "F3": -0.73}, "mean_basin_volumes_Å3": {"Rb": 25.6, "Ti": 6.4, "F": 15.8}}, "structure": {"cell": {"a": 8.075, "c": 5.949}, "sites": [["Rb", "2a", 0, 0, 0], ["Rb", "4h", 0.1898, 0.6898, 0.5], ["Ti", "2d", 0, 0.5, 0], ["F", "2b", 0, 0, 0.5], ["F", "4g", 0.1636, 0.6636, 0], ["F", "8k", 0.3863, 0.8863, 0.2263]], "relaxed_in": "r²SCAN", "starting_structure": "a measured one from the Crystallography Open Database"}, "ground_state": {"method": "r²SCAN", "program": "our DFT code", "energy_above_hull_meV_per_atom": 7, "magnetic_order": "none"}, "run_times": {"this_property": ["Our DFT code, r²SCAN single point with Bader charges (22 atoms, 175 k-points): 33 s on 4 vCPUs (AMD EPYC)."]}}